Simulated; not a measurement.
{"material": "amorphous In₃₂Zn₃₀Ga₂₂Ge₁₆ oxide", "family": "amorphous oxide semiconductors", "design": {"base": "In", "second": "Zn", "second_percent": 30, "third": "Ge", "third_percent": 16, "fourth": "Ga", "fourth_percent": 22}, "nominal_atomic_percent": {"Ga": 9.05, "Ge": 6.58, "In": 13.17, "O": 58.85, "Zn": 12.35}, "method": "One cell of this glass, which learned potentials quenched from the melt and DFT then relaxed. One cell's values scatter about the glass's. Springs kept the hot anions from pairing. So fast a quench leaves more disorder than a real glass has, and the composition may really crystallise or unmix. VASP then calculated the cells in r²SCAN+rVV10 at one k-point, without spin. A cell counts as relaxed if no force is over 0.15 eV/Å. A learned potential proposes how the ions follow a strain or a field, and directions in which it slides are pinned. That can leave one cell's modulus a fifth too high. The moduli are Voigt's averages, an upper bound. Neighbours are counted within 1.32 times the cation's usual distance to its three nearest anions, and their means are over the cations. The mean bond length averages each kind of bond's median. The formation energy is from the elements' crystals and molecules, whose runs had their own cutoff and k-meshes, with no correction. The electrons' responses are plain r²SCAN's. ε∞ is from our DFT code, by perturbation theory on a 3×3×3 mesh, with the cells as VASP had relaxed them. The ions' part of κ is VASP's, with Born charges from a finite field at one k-point. The spectrum is VASP's, of independent electrons on a 3×3×3 mesh, with the empty bands raised by HSE06's shift. Tauc's line is fitted where α is 30,000 to 200,000 per cm, and no gap is given where it ends well below the cells' lowest transitions. The index is at 633 nm, from our DFT code's ε∞, with that spectrum's dispersion.", "check_against_measurements": {"summary": "Against measurements on dense films and bulk glasses of oxides and oxynitrides, this method's mean error, and its root-mean-square error in a change, were: density 1% low and 5% (45 cases); Young's modulus 18% low and 21% (29 cases); index 1% high and 3% (34 cases); dielectric constant κ 3% low and 37% (76 cases); Tauc gap 13% low and 23% (31 cases, and 1 with no value). Over amorphous materials of all sorts, they were 1% high and 2% for 50 bond lengths, and 1% high and 13% for 53 coordination numbers. No formation energy or thermal conductivity was compared. Those cases had ε∞ from VASP's finite field at one k-point, so the index and κ with our DFT code's ε∞ haven't been compared with measurements.", "properties": {"density": {"bar": "met", "least_change_taken_as_resolved": "12%"}, "Young's modulus": {"bar": "missed, with an error in a change of 21% (23% among films), against a bar of 11% and 64% for predicting no change", "least_change_taken_as_resolved": "26%"}, "refractive index": {"bar": "missed, with an error in a change of 4.1% among films, against a bar of 3.5% and 19% for predicting no change", "least_change_taken_as_resolved": "7%"}, "dielectric constant κ": {"bar": "missed, with an error in a change of 37% (45% among films), against a bar of 15% and 90% for predicting no change", "least_change_taken_as_resolved": "57%"}, "mean bond length": {"bar": "missed, with an error in a change of 2.7% among films, against a bar of 2% and 22% for predicting no change", "least_change_taken_as_resolved": "4%"}, "mean coordination number": {"bar": "missed, with an error in a change of 13% (15% among films), against a bar of 10% and 69% for predicting no change", "least_change_taken_as_resolved": "17%"}}}, "atoms_in_the_cell": {"Ga": 9, "Ge": 6, "In": 13, "O": 57, "Zn": 12}, "density_g_per_cm3": 5.667, "youngs_modulus_gpa": 86.891, "mean_coordination": 4.7, "mean_bond_length_angstrom": 1.994, "formation_energy_ev_per_atom": -1.765, "static_dielectric_constant": 13.419, "refractive_index": 2.015, "bulk_modulus_gpa": 97.214, "shear_modulus_gpa": 32.157, "electronic_dielectric_constant": 3.887, "hse06_gap_between_levels_at_gamma_ev": 2.626, "failures": [], "structure_from_the_learned_potential": {"cubic_cell_side_angstrom": 10.788, "positions_angstrom": {"Ga": [[0.113, 8.714, 7.697], [7.016, 1.489, 4.527], [7.612, 4.849, 4.485], [3.294, 5.645, 8.434], [8.514, 7.569, 6.05], [6.433, 7.752, 3.586], [1.659, 6.918, 2.641], [1.268, 3.881, 9.427], [9.054, 9.786, 3.604]], "Ge": [[8.688, 0.066, 6.911], [6.475, 3.987, 1.034], [8.418, 3.458, 8.5], [6.965, 1.268, 9.55], [0.821, 0.461, 9.502], [1.477, 4.365, 4.132]], "In": [[10.741, 5.29, 6.441], [6.835, 10.24, 1.895], [4.013, 1.957, 3.027], [3.919, 0.375, 0.12], [4.712, 5.268, 3.506], [1.088, 0.8, 2.16], [3.961, 9.333, 2.872], [10.114, 4.025, 1.494], [10.082, 8.876, 0.438], [1.469, 10.144, 5.054], [5.37, 3.207, 6.542], [3.475, 0.628, 7.529], [9.815, 6.334, 9.417]], "O": [[9.938, 7.0, 7.403], [10.541, 10.481, 8.377], [8.735, 9.266, 1.884], [5.264, 1.924, 4.798], [1.432, 8.64, 6.444], [1.786, 0.91, 6.368], [0.397, 3.483, 5.215], [9.38, 9.263, 6.512], [5.338, 3.588, 2.343], [0.692, 5.192, 2.739], [2.691, 0.244, 3.531], [8.108, 4.092, 1.565], [3.081, 3.74, 3.882], [9.924, 3.715, 7.648], [2.492, 10.704, 9.319], [10.765, 4.738, 10.46], [0.794, 7.686, 1.262], [7.105, 10.701, 10.715], [3.3, 6.166, 2.162], [2.263, 8.308, 3.761], [3.738, 6.911, 7.133], [5.662, 5.414, 0.351], [5.873, 7.887, 9.428], [6.788, 7.82, 6.687], [5.739, 9.543, 4.001], [8.173, 8.319, 4.322], [2.708, 1.736, 1.211], [5.131, 0.913, 9.224], [0.846, 2.146, 9.013], [10.741, 2.47, 2.663], [1.536, 5.074, 8.027], [10.721, 10.53, 3.702], [9.669, 1.284, 6.148], [1.575, 5.847, 5.113], [8.651, 7.845, 10.156], [5.032, 4.877, 8.252], [5.004, 0.427, 1.934], [4.736, 7.119, 4.504], [6.122, 2.758, 10.568], [8.881, 5.793, 5.416], [3.381, 6.77, 9.965], [8.035, 3.067, 4.512], [6.82, 5.941, 3.228], [2.995, 4.024, 10.049], [8.064, 5.093, 9.081], [3.45, 9.163, 0.748], [8.004, 0.577, 3.284], [4.354, 9.723, 6.863], [3.747, 2.643, 7.592], [8.572, 2.181, 9.708], [0.304, 10.783, 0.347], [5.832, 8.303, 1.86], [7.245, 0.253, 5.895], [0.505, 8.056, 9.44], [7.725, 10.719, 8.385], [5.915, 4.783, 5.401], [6.985, 2.64, 7.804]], "Zn": [[7.378, 9.113, 9.514], [5.472, 6.47, 6.285], [6.318, 5.938, 9.311], [4.588, 3.111, 9.338], [2.754, 7.422, 5.531], [3.584, 5.256, 0.549], [9.791, 2.214, 4.361], [4.611, 8.369, 8.119], [6.003, 9.557, 5.901], [4.905, 7.685, 0.329], [2.089, 8.085, 10.574], [0.431, 2.135, 6.961]]}}, "structure_relaxed_by_dft": {"cubic_cell_side_angstrom": 10.761, "positions_angstrom": {"Ga": [[0.116, 8.685, 7.674], [6.981, 1.479, 4.538], [7.597, 4.83, 4.451], [3.288, 5.612, 8.414], [8.507, 7.543, 6.038], [6.436, 7.735, 3.564], [1.628, 6.893, 2.681], [1.249, 3.871, 9.379], [9.042, 9.764, 3.614]], "Ge": [[8.683, 0.066, 6.902], [6.45, 3.984, 1.034], [8.418, 3.441, 8.497], [6.946, 1.273, 9.514], [0.82, 0.45, 9.476], [1.454, 4.324, 4.086]], "In": [[10.722, 5.276, 6.403], [6.83, 10.239, 1.9], [3.998, 1.956, 3.018], [3.926, 0.368, 0.113], [4.692, 5.259, 3.508], [1.101, 0.781, 2.15], [3.964, 9.305, 2.875], [10.082, 3.985, 1.473], [10.042, 8.845, 0.436], [1.489, 10.11, 5.045], [5.357, 3.21, 6.545], [3.484, 0.643, 7.503], [9.787, 6.313, 9.389]], "O": [[9.913, 6.979, 7.382], [10.493, 10.445, 8.358], [8.714, 9.264, 1.881], [5.226, 1.916, 4.812], [1.45, 8.606, 6.44], [1.787, 0.899, 6.356], [0.391, 3.461, 5.199], [9.379, 9.245, 6.458], [5.317, 3.577, 2.344], [0.661, 5.157, 2.7], [2.7, 0.249, 3.525], [8.084, 4.07, 1.572], [3.076, 3.724, 3.873], [9.921, 3.721, 7.644], [2.491, 10.656, 9.286], [10.734, 4.726, 10.43], [0.778, 7.683, 1.294], [7.044, 10.676, 10.686], [3.278, 6.152, 2.174], [2.258, 8.308, 3.77], [3.729, 6.87, 7.103], [5.638, 5.415, 0.348], [5.84, 7.878, 9.388], [6.789, 7.8, 6.69], [5.749, 9.543, 3.99], [8.169, 8.273, 4.299], [2.701, 1.738, 1.186], [5.105, 0.92, 9.174], [0.85, 2.132, 8.986], [10.746, 2.461, 2.652], [1.522, 5.069, 7.977], [10.706, 10.522, 3.709], [9.644, 1.3, 6.141], [1.555, 5.85, 5.025], [8.603, 7.803, 10.139], [5.043, 4.857, 8.222], [5.0, 0.445, 1.93], [4.734, 7.124, 4.488], [6.1, 2.749, 10.542], [8.871, 5.768, 5.388], [3.375, 6.777, 9.926], [8.01, 3.052, 4.512], [6.797, 5.917, 3.192], [2.985, 4.049, 10.0], [8.044, 5.081, 9.063], [3.441, 9.144, 0.759], [8.011, 0.598, 3.295], [4.32, 9.686, 6.841], [3.702, 2.667, 7.569], [8.569, 2.172, 9.719], [0.293, 10.752, 0.349], [5.828, 8.292, 1.851], [7.225, 0.24, 5.896], [0.497, 8.03, 9.43], [7.72, 10.691, 8.377], [5.896, 4.776, 5.381], [6.98, 2.611, 7.803]], "Zn": [[7.347, 9.089, 9.482], [5.474, 6.46, 6.281], [6.314, 5.944, 9.274], [4.57, 3.1, 9.32], [2.762, 7.398, 5.512], [3.561, 5.263, 0.553], [9.753, 2.154, 4.323], [4.511, 8.342, 8.131], [5.982, 9.516, 5.901], [4.903, 7.659, 0.33], [2.076, 8.072, 10.573], [0.444, 2.143, 6.928]]}}, "run_times": ["r²SCAN response to a field in our DFT code, 4 runs (97 to 102 atoms): 26 to 33 s each on one H100."]}